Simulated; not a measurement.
{"formula": "LiZnNbO4", "space_group": "P4_322", "property": "spin–orbit splittings at the band edges", "method": {"name": "r²SCAN with spin–orbit coupling", "program": "dft", "known_error": "In our tests on 11 semiconductors with no atom heavier than tellurium, r²SCAN's split-off energies were typically 5% under the measured ones (in Carrier and Wei, arXiv:cond-mat/0403409), while its gaps are usually too narrow, and its spin splittings have had only one test against measurement (Sakano et al., arXiv:1205.3005)."}, "notes": ["The bands, and so the gap, were made self-consistent with spin–orbit coupling, with no atom moved.", "The remaining notes are on the crystal's structure and ground state.", "In a wide-gap oxide of Ti, V, Nb, Ta, Mo or W, the gap in r²SCAN is typically 0 to 15% below the measured edge of absorption, by our tests."], "structure": {"cell": {"a": 6.075, "c": 8.356}, "sites": [["Li", "4a", 0, 0.2153, 0], ["Zn", "4c", 0.2589, 0.2589, 0.625], ["Nb", "4b", 0.5, 0.2128, 0], ["O", "8d", 0.0163, 0.2631, 0.2529], ["O", "8d", 0.2657, 0.4816, 0.0159]], "relaxed_in": "r²SCAN", "starting_structure": "a measured one from the Crystallography Open Database"}, "values": {"r²SCAN_gap_without_the_coupling_eV": 3.43, "r²SCAN_gap_with_the_coupling_eV": 3.42, "valence_top_at": "M", "conduction_bottom_at": "Γ", "valence_spin_splitting_meV": 0, "valence_spin_splitting_coefficient_α_eV_Å": "under 0.05", "conduction_spin_splitting_meV": 0, "conduction_spin_splitting_coefficient_α_eV_Å": 0.07}, "ground_state": {"method": "r²SCAN", "program": "dft", "energy_above_hull_meV_per_atom": 0, "magnetic_order": "none"}, "notes_on_the_results": {"notes": ["Without the coupling, neither edge is a threefold level that lies clear of the other bands, so no split-off energy is given.", "Spins at the valence edge: the band's two branches lie within 1 meV of each other. Near M they have no splitting that is linear in k, or one with a coefficient under 0.05 eV Å. The fit gives about 0.013, which is too small to be resolved here.", "Spins at the conduction edge: the band's two branches lie within 1 meV of each other. Near Γ they part by 2αk, with a linear coefficient α of 0.07 eV Å across [0 0 1] and under 0.05 along it. The spins point towards the point or away from it, in a radial pattern, one way where k lies along [0 0 1] and the other way where it lies across that. Their component along any one axis makes up at most 42% of their squared length, with each direction of k weighted by its splitting squared. Rashba's pattern makes up 0% of the spins' squared length, with the same weights."]}, "run_times": {"this_property": ["r²SCAN+SOC single point with band energies (28 atoms, 36 k-points, with a search for the band edges over many further k-points): 66 s on 16 vCPUs (AMD EPYC)."]}}